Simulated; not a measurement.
{"formula": "Ba3Fe2RhO9", "space_group": "P6_3mc", "property": "lattice thermal conductivity", "of": {"temperature_K": 300}, "method": {"name": "the phonons' Boltzmann equation with three-phonon, four-phonon and isotope scattering but none by spins, and wave-like tunnelling between branches, on forces from r²SCAN+U", "program": "The DFT code, phono3py 4.13 and FourPhonon 1.3, with our own scripts for the force constants", "known_error": "In our test of r²SCAN near 300 K on 44 crystals that are bonded in three dimensions, it lay typically 13% above single crystals' measured values and 50% above polycrystals', and one in ten was off by a factor of 2. None of those was a metal or a magnet, or held hydrogen."}, "notes": ["The crystal is taken as perfectly ordered, and any mixing of its elements on one kind of site, as in a solid solution, would usually lower the conductivity, and greatly if their masses differ widely.", "The conductivity is a mean over directions, for the perfect lattice as it is at 0 K, whether or not that survives to this temperature.", "The forces are those of the ferrimagnetic state that was calculated, at 0 K. Heat that the spins carry is left out, and so is their scattering of phonons. That scattering would lower the lattice's part, above all where the spins are disordered. In our test at 300 K, MnF₂, MnO and MnTe, and NiO and Fe₂O₃ with a U, came out at 0.7 to 1.4 times their measured conductivities, but Cr₂O₃ at 3.4 times.", "The strongest bonds set the cubic forces' share, which says little of a loosely held atom.", "The carriers' medians are weighted by the heat that each mode carries, and that of the free path needn't be the product of the other two. These medians follow whichever modes still carry the heat, so more scattering can raise them.", "Branches are counted from the lowest at each wavevector.", "The phonons' mesh has 147 wavevectors, and a listed mode's share of the heat is that of all its equivalent wavevectors together. The modes nearest Γ also stand for the longer waves that the mesh misses, so their shares, and those of the lowest frequencies, depend on the mesh.", "Tunnelling between branches is in the conductivity, and is left out of the shares of the heat and of the medians.", "An element's sites are numbered in the order in which the structure lists them.", "The heat capacity and the diffusivity too are the vibrations' alone.", "Wavevectors q are in the reciprocal axes of the conventional cell.", "The remaining notes are on the crystal's structure and ground state.", "r²SCAN+U can choose the wrong magnetic order, or give one to a crystal that really has none."], "caution": "Some of these results are doubtful; see the notes after them.", "values": {"conductivity_W_per_m_K": 3.0, "conductivity_by_axis_W_per_m_K": {"a": 3.2, "b": 3.2, "c": 2.7}, "isotopically_pure_conductivity_W_per_m_K": 3.0, "conductivity_in_100_nm_grains_W_per_m_K": 2.3, "conductivity_by_axis_within_one_100_nm_grain_W_per_m_K": {"a": 2.5, "b": 2.5, "c": 2.0}, "frequency_below_which_heat_is_carried_in_100_nm_grains_cm-1": {"50%": 63, "90%": 226}, "percent_of_heat_by_the_lowest_three_branches_in_100_nm_grains": 49, "lattice_thermal_diffusivity_mm2_per_s": 1.2, "isochoric_heat_capacity_MJ_per_m3_K": 2.56, "heat_carriers": {"median_free_path_nm": 29, "median_speed_km_per_s": 2.7, "median_lifetime_ps": 8.4, "percent_of_heat_capacity_that_carries_half_the_heat": 0.54}, "frequency_below_which_heat_is_carried_cm-1": {"50%": 54, "90%": 197}, "percent_of_heat_by_frequency_cm-1": {"0 to 50": 33, "50 to 100": 46, "100 to 150": 6, "150 to 200": 5, "200 to 250": 4, "250 to 300": 1, "over 300": 4}, "percent_of_heat_by_branch": {"1": 17, "2": 22, "3": 17, "4": 4, "5": 14, "6": 1, "7 to 90": 25}, "modes_that_carry_the_most_heat": [{"branch": 3, "at": "q = (1/7, 0, 0)", "equivalent_wavevectors": 6, "frequency_cm-1": 54, "speed_km_per_s": 5.1, "lifetime_ps": 14, "percent_of_heat": 11.5}, {"branch": 5, "at": "q = (1/7, 0, 1/3)", "equivalent_wavevectors": 12, "frequency_cm-1": 64, "speed_km_per_s": 4.4, "lifetime_ps": 8.4, "percent_of_heat": 8.4}, {"branch": 2, "at": "q = (1/7, 0, 1/3)", "equivalent_wavevectors": 12, "frequency_cm-1": 42, "speed_km_per_s": 3.1, "lifetime_ps": 17, "percent_of_heat": 8.1}, {"branch": 2, "at": "q = (1/7, 0, 0)", "equivalent_wavevectors": 6, "frequency_cm-1": 31, "speed_km_per_s": 3.1, "lifetime_ps": 18, "percent_of_heat": 5.4}, {"branch": 1, "at": "q = (1/7, 0, 1/3)", "equivalent_wavevectors": 12, "frequency_cm-1": 37, "speed_km_per_s": 2.9, "lifetime_ps": 12, "percent_of_heat": 5.2}, {"branch": 5, "at": "q = (0, 0, 1/3)", "equivalent_wavevectors": 2, "frequency_cm-1": 45, "speed_km_per_s": 5.3, "lifetime_ps": 19, "percent_of_heat": 4.9}, {"branch": 1, "at": "q = (1/7, 0, 0)", "equivalent_wavevectors": 6, "frequency_cm-1": 27, "speed_km_per_s": 2.7, "lifetime_ps": 18, "percent_of_heat": 4.2}, {"branch": 2, "at": "q = (1/7, 1/7, 1/3)", "equivalent_wavevectors": 12, "frequency_cm-1": 56, "speed_km_per_s": 2.6, "lifetime_ps": 7.6, "percent_of_heat": 2.1}], "heat_capacity_weighted_anharmonic_linewidth_percent_of_frequency": 2.5, "cubic_forces_at_classical_thermal_displacements_percent_of_harmonic": 18, "four_phonon_percent_of_heat_carrying_phonons_scattering": 6, "tunnelling_percent_of_conductivity": 14}, "structure": {"cell": {"a": 5.74, "c": 14.092}, "sites": [["Ba", "2a", 0, 0, 0], ["Ba", "2b", "1/3", "2/3", 0.1585], ["Ba", "2b", "1/3", "2/3", 0.8415], ["Fe", "2a", 0, 0, 0.2418], ["Fe", "2b", "1/3", "2/3", 0.6036], ["Rh", "2b", "1/3", "2/3", 0.4082], ["O", "6c", 0.1704, 0.8296, 0.3329], ["O", "6c", 0.166, 0.834, 0.6694], ["O", "6c", 0.4842, 0.5158, 0.4958]], "relaxed_in": "r²SCAN+U (U = 2.5 eV on Fe)", "starting_structure": "a guess, made by putting other elements into another crystal's structure, and relaxing or resizing it with learned potentials"}, "ground_state": {"method": "r²SCAN+U", "program": "dft", "energy_above_hull_meV_per_atom": 0, "magnetic_order": "ferrimagnetic", "kind_of_order_is_decided_in_this_method": false}, "notes_on_the_results": {"notes": ["The force constants were fitted to the forces in 48 randomly displaced supercells, without the long-range forces of Born charges, which couldn't be calculated.", "The conductivity would be 6% higher without four-phonon scattering, and unchanged in the relaxation-time approximation.", "Our own correction for the longest sound waves, which phono3py's mesh samples poorly, gives 18% of the conductivity.", "The grains' walls are taken to scatter every phonon. The conductivity in grains includes 0.42 W/(m K) of tunnelling, which was calculated again with the walls' scattering added to the modes' widths. The values by axis within one grain include tunnelling.", "Tunnelling isn't calculated again for the mean values without four-phonon scattering and with one isotope of each element, but is held at 0.41 W/(m K).", "By the fitted force constants, the lowest optical mode at Γ is 57 cm⁻¹, moving the atoms mostly perpendicular to c, with 54% of its kinetic energy on Ba (34% on Ba3 and 16% on Ba2), 18% on O (11% on O1), 17% on Rh and 12% on Fe; and the lowest mode of the waves that double the cell, at A, is 32 cm⁻¹, moving the atoms mostly perpendicular to c, with 55% of its kinetic energy on Ba (19% on Ba2 and 19% on Ba3), 18% on O, 14% on Fe and 13% on Rh. Under 40 cm⁻¹ the fit can be off by tens of cm⁻¹, and can hide a weak instability. A mode can be low because its atoms are heavy, so these shares needn't show which atom is held most loosely.", "A separate calculation of its harmonic spectrum, by frozen waves, found no imaginary mode at its own wavevectors.", "The remaining notes are on the crystal's structure and ground state.", "The magnetic order is undecided, since the lowest states are too close to rank with confidence.", "Against the structure on which the magnetic orders were first compared, the lowest one's relaxation shifts atoms by up to 0.10 Å.", "The crystal has moments on Rh, which has no U, and in our tests on such compounds the gap in r²SCAN+U was typically a third of HSE06's.", "The ground state leaves out spin–orbit coupling, which is strong on Rh, and can change or remove the moments, and with them the order and any gap."]}, "run_times": {"this_property": ["Drawing of randomly displaced supercells: 2 s on 4 vCPUs (AMD EPYC).", "r²SCAN+U single point, 52 runs (spin-polarised): from 65 s (90 atoms, 18 k-points) to 27 min (150 atoms, 36 k-points) on 16 vCPUs, summing to 3.2 h.", "PBEsol+U single point, 4 runs (30 atoms, 32 k-points, spin-polarised): 12 to 41 s each on 4 vCPUs (AMD EPYC), summing to 1.9 min.", "PBEsol+U single point (30 atoms, 324 k-points, spin-polarised): 79 s on 16 vCPUs (Intel Xeon).", "PBEsol+U search for the lowest filling of the orbitals (30 atoms, 9 k-points, spin-polarised, light settings): 20 s on 4 vCPUs (AMD EPYC).", "PBEsol+U relaxation, 2 runs (30 atoms, spin-polarised): 20 s (147 k-points, 2 steps) and 67 s (50 k-points, 11 steps) on 16 vCPUs.", "PBEsol+U single point with band energies, 4 runs (30 atoms, 324 k-points, spin-polarised): from 25 s (bands at 8 k-points) to 3.5 min (bands at 185 k-points) on 16 vCPUs, summing to 5.8 min.", "phono3py and FourPhonon, phonon Boltzmann transport with three-phonon scattering and randomly sampled four-phonon processes, after a fit of force constants to given forces (30 atoms, 147 three-phonon q-points): 2.5 min on 16 vCPUs (AMD EPYC).", "Together these used 54 vCPU-hours."]}}